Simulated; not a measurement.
{"material": "amorphous Sn₅₃Zn₃₉In₈ oxide", "family": "amorphous oxide semiconductors", "design": {"base": "Sn", "second": "Zn", "second_percent": 39, "third": "In", "third_percent": 8, "fourth": null, "fourth_percent": 0}, "nominal_atomic_percent": {"In": 3.11, "O": 61.09, "Sn": 20.62, "Zn": 15.18}, "method": "One cell of this glass, which learned potentials quenched from the melt and DFT then relaxed. One cell's values scatter about the glass's. Springs kept the hot anions from pairing. So fast a quench leaves more disorder than a real glass has, and the composition may really crystallise or unmix. VASP then calculated the cells in r²SCAN+rVV10 at one k-point, without spin. A cell counts as relaxed if no force is over 0.15 eV/Å. A learned potential proposes how the ions follow a strain or a field, and directions in which it slides are pinned. That can leave one cell's modulus a fifth too high. The moduli are Voigt's averages, an upper bound. Neighbours are counted within 1.32 times the cation's usual distance to its three nearest anions, and their means are over the cations. The mean bond length averages each kind of bond's median. The formation energy is from the elements' crystals and molecules, whose runs had their own cutoff and k-meshes, with no correction. The electrons' responses are plain r²SCAN's. ε∞ is from our DFT code, by perturbation theory on a 3×3×3 mesh, with the cells as VASP had relaxed them. The ions' part of κ is VASP's, with Born charges from a finite field at one k-point. The spectrum is VASP's, of independent electrons on a 3×3×3 mesh, with the empty bands raised by HSE06's shift. Tauc's line is fitted where α is 30,000 to 200,000 per cm, and no gap is given where it ends well below the cells' lowest transitions. The index is at 633 nm, from our DFT code's ε∞, with that spectrum's dispersion.", "check_against_measurements": {"summary": "Against measurements on dense films and bulk glasses of oxides and oxynitrides, this method's mean error, and its root-mean-square error in a change, were: density 1% low and 5% (45 cases); Young's modulus 18% low and 21% (29 cases); index 1% high and 3% (34 cases); dielectric constant κ 3% low and 37% (76 cases); Tauc gap 13% low and 23% (31 cases, and 1 with no value). Over amorphous materials of all sorts, they were 1% high and 2% for 50 bond lengths, and 1% high and 13% for 53 coordination numbers. No formation energy or thermal conductivity was compared. Those cases had ε∞ from VASP's finite field at one k-point, so the index and κ with our DFT code's ε∞ haven't been compared with measurements.", "properties": {"density": {"bar": "met", "least_change_taken_as_resolved": "12%"}, "Young's modulus": {"bar": "missed, with an error in a change of 21% (23% among films), against a bar of 11% and 64% for predicting no change", "least_change_taken_as_resolved": "26%"}, "refractive index": {"bar": "missed, with an error in a change of 4.1% among films, against a bar of 3.5% and 19% for predicting no change", "least_change_taken_as_resolved": "7%"}, "dielectric constant κ": {"bar": "missed, with an error in a change of 37% (45% among films), against a bar of 15% and 90% for predicting no change", "least_change_taken_as_resolved": "57%"}, "mean bond length": {"bar": "missed, with an error in a change of 2.7% among films, against a bar of 2% and 22% for predicting no change", "least_change_taken_as_resolved": "4%"}, "mean coordination number": {"bar": "missed, with an error in a change of 13% (15% among films), against a bar of 10% and 69% for predicting no change", "least_change_taken_as_resolved": "17%"}}}, "atoms_in_the_cell": {"In": 2, "O": 60, "Sn": 21, "Zn": 15}, "density_g_per_cm3": 6.232, "youngs_modulus_gpa": 105.959, "mean_coordination": 5.132, "mean_bond_length_angstrom": 2.043, "formation_energy_ev_per_atom": -1.702, "static_dielectric_constant": 14.021, "refractive_index": 2.125, "bulk_modulus_gpa": 95.117, "shear_modulus_gpa": 40.309, "electronic_dielectric_constant": 4.261, "hse06_gap_between_levels_at_gamma_ev": 2.344, "failures": [], "structure_from_the_learned_potential": {"cubic_cell_side_angstrom": 10.748, "positions_angstrom": {"In": [[6.947, 8.698, 3.417], [8.62, 1.367, 10.163]], "O": [[7.649, 3.302, 10.256], [0.082, 1.627, 4.129], [1.869, 7.385, 6.291], [2.158, 8.442, 3.442], [1.94, 2.592, 0.679], [9.194, 10.128, 10.261], [7.909, 9.154, 7.049], [9.988, 5.141, 10.145], [9.723, 7.147, 6.784], [4.404, 0.208, 9.371], [1.839, 10.4, 6.997], [9.959, 2.265, 1.233], [2.445, 2.414, 8.561], [1.28, 10.604, 2.206], [3.724, 8.087, 8.739], [5.948, 6.778, 6.86], [3.645, 4.11, 5.702], [4.754, 3.606, 2.521], [10.319, 2.208, 9.217], [2.227, 2.946, 3.265], [5.016, 9.541, 3.485], [0.75, 8.238, 8.591], [9.408, 4.229, 3.796], [0.968, 2.282, 6.496], [8.59, 1.959, 5.471], [7.892, 5.414, 8.541], [1.027, 5.173, 8.229], [1.697, 0.125, 9.843], [5.763, 3.731, 7.983], [4.953, 10.077, 6.854], [0.073, 6.967, 3.602], [7.145, 4.62, 1.571], [3.154, 0.43, 4.301], [9.021, 9.344, 2.716], [6.779, 8.889, 1.283], [4.642, 2.92, 10.55], [4.045, 0.545, 1.284], [0.889, 4.723, 1.518], [7.198, 2.147, 2.697], [3.97, 8.763, 0.905], [5.919, 6.317, 10.208], [6.354, 9.257, 9.34], [9.331, 3.954, 6.977], [0.012, 9.716, 5.009], [8.665, 7.473, 9.991], [0.132, 8.42, 1.088], [7.618, 1.212, 8.025], [5.655, 6.897, 2.713], [6.486, 4.487, 4.951], [3.712, 5.342, 0.436], [3.56, 5.274, 8.031], [7.805, 7.163, 4.407], [5.321, 1.94, 5.222], [3.077, 5.788, 3.248], [7.104, 10.394, 4.831], [6.697, 0.935, 0.279], [1.801, 7.028, 10.498], [10.083, 10.579, 7.433], [9.021, 6.523, 1.533], [1.005, 4.717, 5.501]], "Sn": [[7.877, 5.527, 10.584], [5.09, 0.017, 5.057], [1.747, 6.395, 4.525], [2.865, 4.289, 1.909], [5.327, 4.927, 6.502], [2.253, 6.812, 8.497], [0.206, 8.978, 3.147], [9.8, 5.576, 8.017], [0.324, 8.783, 6.746], [10.221, 3.225, 5.31], [3.214, 1.517, 10.295], [8.761, 8.684, 0.847], [4.735, 6.924, 1.025], [2.197, 3.886, 7.083], [8.377, 0.203, 6.338], [5.486, 10.09, 0.233], [0.202, 6.383, 0.762], [0.828, 1.049, 8.205], [3.238, 9.927, 2.62], [6.161, 2.768, 1.108], [0.849, 1.821, 2.321]], "Zn": [[9.061, 6.082, 3.548], [7.73, 7.388, 6.269], [3.911, 2.746, 4.221], [6.01, 0.215, 8.208], [5.617, 7.629, 8.544], [1.417, 0.568, 5.2], [7.0, 2.616, 4.562], [8.331, 9.023, 8.855], [3.401, 9.805, 7.962], [8.713, 3.263, 2.335], [4.776, 4.57, 9.512], [6.032, 5.136, 3.233], [1.26, 9.067, 10.334], [7.658, 3.335, 8.095], [0.204, 3.429, 10.606]]}}, "structure_relaxed_by_dft": {"cubic_cell_side_angstrom": 10.751, "positions_angstrom": {"In": [[6.95, 8.703, 3.416], [8.621, 1.373, 10.162]], "O": [[7.653, 3.313, 10.245], [0.078, 1.629, 4.126], [1.88, 7.385, 6.302], [2.167, 8.449, 3.452], [1.94, 2.6, 0.674], [9.195, 10.136, 10.273], [7.919, 9.144, 7.048], [9.994, 5.153, 10.15], [9.733, 7.148, 6.779], [4.401, 0.208, 9.371], [1.843, 10.399, 7.008], [9.958, 2.262, 1.224], [2.452, 2.416, 8.557], [1.281, 10.608, 2.208], [3.728, 8.08, 8.754], [5.929, 6.781, 6.849], [3.641, 4.11, 5.698], [4.749, 3.602, 2.512], [10.318, 2.208, 9.211], [2.226, 2.934, 3.265], [5.016, 9.537, 3.493], [0.752, 8.231, 8.604], [9.401, 4.228, 3.808], [0.968, 2.284, 6.499], [8.598, 1.96, 5.489], [7.887, 5.445, 8.539], [1.025, 5.17, 8.235], [1.69, 0.137, 9.856], [5.77, 3.725, 7.967], [4.953, 10.072, 6.856], [0.079, 6.965, 3.598], [7.153, 4.617, 1.563], [3.159, 0.431, 4.305], [9.025, 9.353, 2.732], [6.788, 8.914, 1.286], [4.652, 2.913, 10.538], [4.048, 0.548, 1.285], [0.881, 4.724, 1.537], [7.196, 2.152, 2.698], [3.967, 8.768, 0.904], [5.917, 6.328, 10.212], [6.356, 9.26, 9.34], [9.336, 3.962, 6.979], [0.015, 9.715, 5.015], [8.668, 7.484, 10.0], [0.135, 8.426, 1.097], [7.625, 1.204, 8.031], [5.666, 6.898, 2.689], [6.494, 4.495, 4.949], [3.703, 5.326, 0.428], [3.561, 5.272, 8.037], [7.799, 7.166, 4.411], [5.327, 1.937, 5.223], [3.068, 5.8, 3.227], [7.106, 10.398, 4.835], [6.702, 0.937, 0.284], [1.805, 7.018, 10.516], [10.088, 10.578, 7.437], [9.014, 6.528, 1.539], [1.003, 4.723, 5.503]], "Sn": [[7.879, 5.539, 10.585], [5.09, 0.014, 5.063], [1.754, 6.4, 4.533], [2.858, 4.281, 1.909], [5.324, 4.926, 6.495], [2.256, 6.805, 8.519], [0.21, 8.981, 3.152], [9.802, 5.583, 8.021], [0.328, 8.782, 6.755], [10.226, 3.223, 5.312], [3.215, 1.521, 10.294], [8.766, 8.694, 0.856], [4.71, 6.919, 1.015], [2.194, 3.892, 7.085], [8.382, 0.198, 6.343], [5.489, 10.094, 0.228], [0.198, 6.384, 0.778], [0.83, 1.049, 8.205], [3.243, 9.932, 2.623], [6.162, 2.77, 1.105], [0.844, 1.819, 2.315]], "Zn": [[9.06, 6.083, 3.56], [7.726, 7.372, 6.278], [3.913, 2.739, 4.218], [6.007, 0.219, 8.206], [5.625, 7.624, 8.543], [1.423, 0.574, 5.205], [7.014, 2.619, 4.57], [8.337, 9.033, 8.857], [3.405, 9.796, 7.968], [8.721, 3.271, 2.33], [4.786, 4.566, 9.504], [6.034, 5.135, 3.227], [1.254, 9.078, 10.341], [7.666, 3.334, 8.084], [0.205, 3.432, 10.599]]}}, "run_times": ["r²SCAN response to a field in our DFT code, 4 runs (98 to 100 atoms): 27 to 32 s each on one H100."]}